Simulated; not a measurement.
{"formula": "K2TlCdBr6", "space_group": "P2_1/c", "property": "orbital make-up of the electronic states", "method": {"name": "r²SCAN+rVV10, with Löwdin's projections of the states", "program": "our DFT code", "known_error": "In our tests on 61 crystals, our DFT code and VASP agreed within 0.05 eV on a centre and 1 point on a share nine times in ten, but another choice of orbitals often changes a share by 10 to 60% of itself, and typically moves a centre by 0.1 eV, or by 0.3 for an early metal's d and 0.7 for a metal's p."}, "notes": ["Our DFT code projects the states on free atoms' orbitals, made orthogonal by Löwdin's method, and our own script averages over energy, so counts and shares are approximate.", "A shell's centre is the mean energy of the middle 80% of its filled states, over all its element's atoms, and its marks are the means around their 10% and 90% points. Its count includes its share of the bonds, so a formally empty shell has one too.", "In our tests against measurement (in arXiv:1505.05245 and arXiv:2007.11150), r²SCAN put the d states of Zn and Cd 1.6 to 3.2 eV too high.", "Energies are from the Fermi level, and states are counted down to −17 eV. A shell may have gaps between its marks, so its centre is a mean and needn't be a level. Weight in a distant band can pull a mark far out, and the centre too.", "Densities of states are of both spins, and are converged to about 5%, except beside narrow peaks and in dips. Those at the Fermi level are averaged over about 0.1 eV, so beside a steep edge they take in its tail.", "The empty d shell of K isn't projected on, though those of Ca, Sr and Ba are. So the other atoms' figures take in part of that weight, and can read up to about a fifth higher than they would beside one of those three.", "The rest of the states lies in shells that aren't named, such as most elements' outer s, or in no orbital, as between the atoms. Most metals' empty p shells aren't projected on, so their neighbours' counts and shares take in part of that weight.", "These states are calculated without spin–orbit coupling, which would split Br 4p and Tl 6p."], "caution": "The crystal's structure or ground state is in some doubt; see the notes after the results.", "structure": {"cell": {"a": 7.401, "b": 7.998, "c": 13.132, "beta": 124.43}, "sites": [["K", "4e", 0.2866, 0.0914, 0.7517], ["Tl", "2a", 0, 0, 0], ["Cd", "2d", 0.5, 0, 0.5], ["Br", "4e", 0.1489, 0.0221, 0.2587], ["Br", "4e", 0.2432, 0.6818, 0.0512], ["Br", "4e", 0.3773, 0.2007, 0.0536]], "relaxed_in": "r²SCAN+rVV10", "starting_structure": "a calculated one from the Alexandria database"}, "values": {"filled_shells": {"K 3p": {"electrons_per_atom": 6.0, "centre_eV": -13.03, "lower_mark_eV": -13.1, "upper_mark_eV": -13.0}, "Tl 6s": {"electrons_per_atom": 1.6, "centre_eV": -4.85, "lower_mark_eV": -7.3, "upper_mark_eV": -0.1}, "Tl 6p": {"electrons_per_atom": 1.2, "centre_eV": null, "lower_mark_eV": null, "upper_mark_eV": -2.3}, "Cd 4d": {"electrons_per_atom": 10.0, "centre_eV": -8.24, "lower_mark_eV": -8.4, "upper_mark_eV": -8.2}, "Br 4p": {"electrons_per_atom": 5.6, "centre_eV": -2.31, "lower_mark_eV": -4.0, "upper_mark_eV": -1.6}}, "states_at_the_fermi_level_per_eV_per_atom": 0.38, "mean_states_per_eV_per_atom_in_ranges_from_the_fermi_level": {"−1.5 to 0 eV": 0.13, "−0.3 to 0 eV": 0.28, "0 to 0.3 eV": 0.33, "0 to 1.5 eV": 0.067}, "shares_at_the_fermi_level_percent": {"Br 4p": 59, "Tl 6s": 35, "Cd 4d": 1, "the rest": 4}, "states_at_the_fermi_level_per_eV_per_atom_of_its_element": {"Tl 6s": 1.33, "Tl 6p": 0.014, "Cd 4d": 0.024, "Br 4p": 0.37}}, "ground_state": {"method": "r²SCAN+rVV10", "program": "our DFT code", "energy_above_hull_meV_per_atom": 49, "magnetic_order": "none"}, "notes_on_the_results": {"notes": ["Part of Tl 6p lies far down, among the s bands, which pull its lower mark down to −14.8 eV, and can pull its centre too, which comes out at −6.22 eV, so neither is given as a value.", "Within 1.5 eV of the Fermi level the density of states, per eV and atom and averaged over about 0.1 eV, is highest (1.90) at the lower end of that range. Within 1.5 eV of the Fermi level it is lowest (0.000) at the upper end of that range.", "The remaining notes are on the crystal's structure and ground state.", "In our runs, under 1% of the halogen-rich crystals that began from a measured structure were metals without moments. So the real crystal may distort, split its valences or take moments, and have a gap, though HSE06 seldom opened one in such a metal's own structure."]}, "run_times": {"this_property": ["Our DFT code, r²SCAN+rVV10 single point with density of states (20 atoms, 100 k-points, 486-point k-mesh for the density of states): 2.1 min on 16 vCPUs (Intel Xeon)."]}}